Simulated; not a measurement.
{"formula": "ThCo", "space_group": "Cmcm", "property": "phonon-limited electrical resistivity", "method": {"name": "Harmonic phonons and their coupling to the electrons by linear response in PBEsol, with spin–orbit coupling, and then the Boltzmann equation, whose result our own script scales to the converged plasma energy", "program": "dft", "known_error": "In our tests on 16 heavy metals it gave 0.6 to 1.3 times the measured resistivities, and typically 0.85 times."}, "notes": ["The mesh of phonons stands for a supercell 11 Å wide. The electrons' smearing of 0.4 eV, with which the phonons were calculated, can hide a weak charge-density wave. For the sums over the Fermi surface, the phonons and their coupling were interpolated onto a much denser mesh.", "The resistivity that is given without an axis is the inverse of the conductivity's mean over directions, the mean free path is a mean too, and the plasma energy a root mean square.", "Spin fluctuations are left out, and if they are strong here they would add to the resistivity.", "In our tests on 19 superconductors, which were without spin–orbit coupling, λ in PBEsol missed the value inferred from experiment by a factor of 1.4 on average.", "It's in PBEsol since we don't run r²SCAN's linear response with spin–orbit coupling."], "caution": "Some of these results are doubtful; see the notes after them.", "structure": {"cell": {"a": 3.691, "b": 11.252, "c": 3.933}, "sites": [["Th", "4c", 0, 0.1322, 0.25], ["Co", "4c", 0, 0.4088, 0.25]], "relaxed_in": "r²SCAN", "starting_structure": "a measured one from the Crystallography Open Database"}, "values": {"resistivity_300K_microohm_cm": 18, "resistivity_by_axis_300K_microohm_cm": {"a": 15, "b": 33, "c": 15}, "resistivity_rise_300K_percent_per_K": 0.35, "resistivity_77K_microohm_cm": 3.6, "resistivity_of_8nm_wire_along_best_of_three_axes_300K_microohm_cm": 24, "current_weighted_mean_free_path_300K_nm": 6.5, "drude_lifetime_300K_fs": 11, "electronic_thermal_conductivity_by_wiedemann_franz_300K_W_per_m_K": 40, "plasma_energy_eV": 5.0, "plasma_energy_by_axis_eV": {"a": 5.5, "b": 3.7, "c": 5.5}, "root_mean_square_fermi_speed_1e6_m_per_s": 0.52, "states_of_both_spins_at_fermi_level_per_eV_per_atom": 0.69, "electron_phonon_coupling_lambda": 0.41, "transport_electron_phonon_coupling": 0.4, "phonon_energy_below_which_half_of_the_transport_coupling_lies_meV": 11, "phonon_energy_below_which_half_of_the_resistivity_at_77K_lies_meV": 9.5}, "ground_state": {"method": "r²SCAN", "program": "dft", "energy_above_hull_meV_per_atom": 0, "magnetic_order": "none"}, "notes_on_the_results": {"notes": ["The values aren't for the structure given, but for the one to which it relaxes again in PBEsol without spin–orbit coupling, where its volume is 3.5% smaller and its cell's proportions change by 2%.", "In μΩ cm, the resistivity is 1207 times the transport coupling, λ_tr, over the square of the plasma energy in eV, times 0.98 for how fully 300 K excites the phonons, and times 0.95 for the rest: the current favours the states that scatter least, and the bands change within kT of the Fermi level. The rise with temperature and the value at 77 K are by Ziman's formula, which at 77 K lay 10 to 80% above the full Boltzmann equation in our tests.", "The wire is a square one along a, the best of three directions at right angles, whose walls scatter every electron diffusely. Wires in other directions may differ: in our two tests on cubic metals, they gave up to 7% more in NiAl, and about twice as much in ReO₃.", "The mean free path isn't scaled to the converged plasma energy, and its convergence with the mesh for the Fermi surface wasn't checked. With an eighth of the points on the mesh for the Fermi surface, the resistivity comes out within 1%, and the wire's differs by under 1%. The full mesh's density of states is within 3% of the converged one. The phonons' own mesh wasn't refined. The phonons were calculated directly at none of the wavevectors that would double the primitive cell, so an instability there could be missed.", "The remaining notes are on the crystal's structure and ground state.", "Only estimates put some other structures of this formula higher, so one may still be lower. They rest partly on a stored DFT result in the DFT code's r²SCAN, and partly on structures that a learned potential relaxed, and DFT didn't."]}, "run_times": {"this_property": ["PBEsol single point (4 atoms, 120 k-points): 5 s on 4 vCPUs (Intel Xeon).", "PBEsol relaxation (4 atoms, 480 k-points, 5 steps): 18 s on 4 vCPUs (Intel Xeon).", "PBEsol relaxation (4 atoms, 2,700 k-points, 6 steps): 31 s on 16 vCPUs (Intel Xeon).", "PBEsol+SOC DFPT electron–phonon coupling with its ground state, Boltzmann resistivity and Eliashberg equations (4 atoms, 9×9×9 k-mesh, 3×3×3 q-mesh, 22×22×22 fine k- and q-mesh): 82 min on 60 vCPUs (Intel Xeon).", "Together these used 82 vCPU-hours."]}}